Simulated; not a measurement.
{"formula": "BaMg4Ag2", "space_group": "P4_2/mnm", "property": "electric field gradients and quadrupole couplings", "method": {"name": "r²SCAN", "program": "dft", "known_error": "In our tests on 74 crystals, 83 quadrupole couplings of various elements lay typically 10% from the measured ones, and within 25% four times in five, though small ones can be far off."}, "notes": ["The gradients are for atoms at rest. Vzz is the tensor's principal value of largest size. A coupling is the size of eQVzz/h, for the isotope's tabulated quadrupole moment Q (Stone, IAEA, INDC(NDS)-0833, 2021)."], "caution": "Some of these results are doubtful; see the notes after them.", "values": {"sites": {"Ba": {"Vzz_1e21_V_per_m2": 2.8, "asymmetry": 0.47, "isotope": "137Ba", "quadrupole_coupling_size_MHz": 16.0, "highest_NQR_line_MHz": 8.26}, "Mg": {"Vzz_1e21_V_per_m2": 0.92, "asymmetry": 0.4, "Vzz_axis": "at right angles to c", "isotope": "25Mg", "quadrupole_coupling_size_MHz": 4.44, "highest_NQR_line_MHz": 1.29}, "Ag": {"Vzz_1e21_V_per_m2": 9.32, "asymmetry": 0.08}}}, "structure": {"cell": {"a": 8.608, "c": 4.705}, "sites": [["Ba", "2a", 0, 0, 0], ["Mg", "8i", 0.156, 0.5884, 0], ["Ag", "4f", 0.2759, 0.2759, 0]], "relaxed_in": "r²SCAN", "starting_structure": "a calculated one from the Alexandria database"}, "ground_state": {"method": "r²SCAN", "program": "dft", "energy_above_hull_meV_per_atom": 0, "magnetic_order": "none"}, "notes_on_the_results": {"notes": ["At Ba and Ag, a coarser mesh of k-points may change the gradient by up to a quarter, or by 0.04 × 10²¹ V/m² where it is small."]}, "run_times": {"this_property": ["r²SCAN single point with electric field gradients (14 atoms, 576 k-points): 16 s on 16 vCPUs (AMD EPYC).", "r²SCAN single point with electric field gradients (14 atoms, 252 k-points): 29 s on 4 vCPUs (AMD EPYC).", "Together these used 6.2 vCPU-minutes."]}}